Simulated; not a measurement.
{"material": "amorphous La₀.₈Be₀.₂O₁.₄ on 4H-SiC", "family": "amorphous insulators on GaN and silicon carbide", "design": {"channel": "4H-SiC", "host": "La", "guest": "Be", "share": 0.2, "nitrogen": 0}, "what": "band alignment of amorphous La₀.₈Be₀.₂O₁.₄ on 4H-SiC(0001)", "method": "The line-up is the mean of 10 stacks in r²SCAN, and the insulator's edges are the median of 6 vibrating cells in dielectric-dependent PBE0. All were quenched with the learned potential PET-MAD. The channel's edges are HSE06's, with spin–orbit coupling. The code is our DFT code, but for the channel's lattice and spin–orbit shift and the permittivity, which are VASP's. The interfaces are abrupt, with no interlayer. A stack has a gap if r²SCAN gives it over 0.3 eV at its one k-point. The others are averaged in, and the barriers are unsound if they are the majority. The optical permittivity is from r²SCAN in VASP.", "check_against_measurements": {"summary": "Barriers for holes were compared with 18 photoemission values from three groups, mostly of simple oxides on GaN. A change of insulator within one group's values was 0.63 eV off, against 1.03 eV for predicting no change, but among the metal oxides alone it was hardly better than predicting no change. Barriers for electrons failed the same check (1.6 eV off, no better than no change), and oxynitrides, the interface's own dipole and the other properties are unchecked.", "properties": {"barrier for holes": {"bar": "missed, with an error in a change of 0.63 eV, where 0.5 was allowed and predicting no change gives 1.03", "least_change_taken_as_resolved": "0.65 eV"}}, "failed": {"barrier for electrons": "an error in a change of 1.63 eV, against a bar of 0.50 and 1.60 for predicting no change"}}, "known_limit": "Against 12 measured cases on GaN and SiC, ten of this method's conduction edges were within about 0.8 eV, as often high as low. MgO's was about 3 eV too low, and that of an oxide of Al and Ti 1.5 eV too high. So a change in the barrier for electrons between insulators was no better than predicting none.", "caveats": ["By our own rule, a cell is partly crystallised if its cations' strongest Bragg peak is over half a perfect crystal's. Glassy ones have 0.15 to 0.4 of it, and some lie between.", "The hybrid's gaps of these glasses can miss those of real films by about 2 eV either way. Silica's is 9.9 eV against a measured 8.9 (Afanas'ev and Stesmans, 2000), and MgO's barriers on GaN are 2.3 eV for holes and 0.1 for electrons, against a measured 1.2 and 2.8 (Supardan and colleagues, 2019)."], "percent_of_stacks_with_a_gap": 100.0, "channel_gap_ev": 3.137, "values": {"electron_barrier_ev": 0.311, "hole_barrier_ev": 1.788, "insulator_gap_ev": 5.236, "density_g_cm3": 5.79, "optical_permittivity": 4.056}, "standard_errors_of_sampling": {"electron_barrier_ev": 0.17, "hole_barrier_ev": 0.118, "insulator_gap_ev": 0.152, "density_g_cm3": 0.073, "optical_permittivity": 0.065}, "partly_crystallised_but_counted_with_the_rest": {"stacks": "0 of 10", "cells_of_the_glass": "0 of 6"}, "definitions": "The barrier for holes is the channel's valence edge less the insulator's, and that for electrons is the insulator's conduction edge less the channel's. By our own rule, the glass's valence edge passes over one filled level for every 20 anions, which in oxides usually puts it 0.2 to 0.7 eV under the highest, and with nitrogen can put it further. Its conduction edge passes over up to as many empty levels that are spread over fewer than ten atoms.", "run_times": ["r²SCAN and HSE06 on the channel's crystal in our DFT code (8 atoms): 8 s on 16 vCPUs (Intel Xeon).", "melt, quench and vibrations of the glass with PET-MAD, 6 runs (96 atoms): 1,559 to 2,398 s each on 4 vCPUs (AMD EPYC).", "r²SCAN relaxation of the glass in our DFT code, 6 runs (96 atoms): 263 to 1,312 s each on 16 vCPUs (Intel Xeon).", "levels of the glass in our DFT code, once with HSE06 and twice with dielectric-dependent PBE0, 6 runs (96 atoms): 370 to 572 s each on 16 vCPUs (Intel Xeon).", "melt and quench of the insulator on the channel with PET-MAD, 10 runs (276 atoms): 1,299 to 2,376 s each on 16 vCPUs (AMD EPYC).", "r²SCAN relaxation of the stack in our DFT code, 10 runs (372 atoms): 237 to 580 s each on 16 vCPUs (Intel Xeon)."]}